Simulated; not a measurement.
{"formula": "CsSbF6", "space_group": "R-3", "property": "point defect", "of": {"defect": "Mo on Sb's site"}, "method": {"name": "r²SCAN supercell at one k-point, searched from several starting structures in PBEsol, corrected for its size, and set against HSE06's band edges", "program": "VASP 6.6.1, with our DFT code for the band edges and the permittivity, and pydefect 0.10.1 for the correction"}, "notes": ["Charges from +1 to −3 were calculated, in a supercell of 48 atoms whose images lie 9.5 Å apart. There, at one mean-value k-point, away from Γ, VASP relaxed 19 defect structures with PBEsol, and then, with r²SCAN, the best at each charge that the defect held. A relaxation stops, often at its first step in the second functional, once it is predicted to gain under 4 meV more in the first or 8 meV in the second, and that gain is counted. One that runs out of steps may have up to 50 meV left. The size correction (after Kumagai and Oba) uses a static permittivity of 4.6 to 4.8 by axis.", "Where Mo has a partly filled d or f shell, its levels are less sure, since r²SCAN misplaces such a shell.", "The remaining notes are on the crystal's structure and ground state.", "The gap of a halide in r²SCAN is typically 25 to 35% too narrow, by our tests."], "caution": "Some of these results are doubtful; see the notes after them.", "structure": {"cell": {"a": 7.867, "c": 8.088}, "sites": [["Cs", "3a", 0, 0, 0], ["Sb", "3b", 0, 0, 0.5], ["F", "18f", 0.051, 0.2156, 0.6376]], "relaxed_in": "r²SCAN", "starting_structure": "a measured one from the Crystallography Open Database"}, "values": {"host_band_gap_eV": 7.85, "stable_charges": [1, 0, -1], "transition_levels": [{"charges": "+1/0", "above_valence_band_eV": 4.18, "below_conduction_band_eV": 3.67}, {"charges": "0/-1", "above_valence_band_eV": 6.71, "below_conduction_band_eV": 1.14}], "formation_energy_with_fermi_level_at_valence_band_top_eV": {"+1": -3.95, "0": 0.23, "-1": 6.94, "-3": 22.73}, "formation_energy_with_fermi_level_in_mid_gap_eV": -0.03, "growth_for_these_energies": {"favours_the_defect": "most", "chemical_potentials_from_elements_at_0_K_eV": {"Mo": -5.36, "Sb": -4.44}, "in_equilibrium_with": ["solid CsMoF₆ from OQMD"]}, "unpaired_electrons": {"+1": 0, "0": 1, "-1": 2}, "capture_of_a_carrier": {"charge_before": 0, "captures": "hole", "zero_phonon_line_eV": 4.18, "relaxation_energy_eV": 1.14, "mean_phonon_energy_meV": 65, "huang_rhys_factor": null, "classical_barrier_to_nonradiative_capture_eV": 2.03, "emission_peak_if_radiative_eV": 3.04, "emission_width_at_300_K_eV": 0.69}}, "ground_state": {"method": "r²SCAN", "program": "our DFT code", "energy_above_hull_meV_per_atom": 0, "magnetic_order": "none"}, "notes_on_the_results": {"notes": ["Aligned by the mean electrostatic potential, HSE06's valence-band top lies 1.15 eV below r²SCAN's, and its conduction-band bottom 0.44 eV above r²SCAN's, whose gap is 6.27 eV with the supercell's settings. These values leave out spin–orbit coupling, which hardly changes the ground state's gap. Unless it is said below, a deep level stays put while those edges move, so its depth changes by that edge's shift.", "At a charge of +1, it has 6 F at 1.84 Å, where Sb had 6 F at 1.90 Å. At a charge of 0, with one unpaired electron and 88% of the atoms' spin on one Mo, it has 6 F at 1.89 to 1.91 Å, where Sb had 6 F at 1.90 Å. At a charge of −1, with two unpaired electrons and 90% of the atoms' spin on one Mo, it has 6 F at 1.95 to 2.01 Å, where Sb had 6 F at 1.90 Å.", "At a charge of 0 the defect can capture a hole from the valence-band top, which frees 4.18 eV. The atoms then move, by 6.4 amu^½ Å in mass-weighted distance, and give 1.14 eV to phonons, so the emission peaks at 3.04 eV. Of that relaxation, 0.52 eV is the correction for the cell's size, mostly for the ions' polarisation beyond it. The motion and its forces are only those within the cell. By the forces that set off that motion, the phonons' mean energy is 65 meV, and so the Huang–Rhys factor is 17. That makes the band 0.64 eV wide at half its height in the cold, and 0.69 eV at 300 K. The two states' parabolas cross 2.0 eV up, which is the classical barrier to capture without light. Any error in HSE06's gap passes into these energies. Stiff modes rule the phonons' mean energy, and far softer ones the atoms' motion, so that Huang–Rhys factor can't be trusted. This isn't the light of a transition within Mo's own d or f shells, which wasn't calculated. The hole is taken from its band's edge, though by this method it first traps itself in this crystal, by 1.59 eV, which would lower the zero-phonon line by as much. In our tests in GaN, this method's emission peaks were 0.15 to 0.9 eV too low.", "These numbers aren't settled, and are only for information. With the Fermi level at the valence-band top, the formation energy came out at 15.49 eV at a charge of −2.", "F₂ is taken as no richer than at 1000 K and 1 bar, and all else is at 0 K. With the Fermi level less than 3.95 eV above the valence-band top, or less than 0.92 eV below the conduction-band bottom, its energy is below zero, so it would form until it had pushed the Fermi level back.", "The size correction reaches 2.3 eV, so the energy at a charge of −3 is less sure. By this method, the last electron at a charge of −1 is bound hardly more deeply, if at all, than one that traps itself in the perfect crystal, which gains 1.34 eV with its self-interaction avoided. So it may belong or pass to the host, and that charge may not be stable. Each charge's spin was chosen at a k-point that splits degenerate levels, and in PBEsol unless another came close there, so a higher one may be the true one. Only the nearest neighbours are listed, so longer bonds may be left out. HSE06 often makes so wide a gap too narrow, by a few tenths of an eV or, in the widest, by over 2 eV, so levels may lie further from one edge or both than is given, and one just inside the true gap may be missed. The edges' error also passes into the formation energies of charged states, and of those with a shallow or localised carrier."], "on_the_method": {"known_error": "Twenty donors' levels were 0.15 eV from measured ones on average, but the seven deeper than 0.1 eV were 0.4 off and the worst 1.4; formation energies were 0.5 eV off for Schottky and Frenkel pairs, nearly all in halides, and a like calculation of neutral oxygen vacancies was 0.8 eV off."}}, "run_times": {"this_property": ["Our DFT code, r²SCAN single point (8 atoms, 81 k-points): 8 s on 4 vCPUs (Intel Xeon).", "Our DFT code, HSE06 single point with band energies (8 atoms, 54 k-points, bands at 1 k-point): 19 s on 16 vCPUs (AMD EPYC).", "Our DFT code, r²SCAN single point with band energies (8 atoms, 128 k-points, bands at 4 k-points): 13 s on 4 vCPUs (Intel Xeon).", "Our DFT code, r²SCAN DFPT Γ-point phonons, permittivity and Born charges with their ground state (8 atoms, 81 k-points, further k-points of its own for the field's response): 20 s on 16 vCPUs (AMD EPYC).", "pydefect, finite-size charge corrections, 23 runs: 1 to 3 s each on 4 vCPUs, summing to 49 s.", "Its runs, timed or not, include those on the perfect crystal, and any on an element, but not those behind its hull of competing phases."]}}